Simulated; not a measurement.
{"layers_of": "(CH3)3CN", "formula": "C4H9N", "series": "Only the coverage changes.", "face": "NbSi₂(10-12)", "about": "Part of a network of reactions for the thermal atomic layer deposition of NbSi2 on itself. The slab was cut from the crystal at rev-vdW-DF2's lattice (a = 4.810, c = 6.607 Å), and is 7.6 Å thick, with its lowest 52% of atoms held and Si outermost. In rev-vdW-DF2 it had the lowest surface energy, by only 1 to 3%, of 24 endings of 6 low-index faces that aren't polar, each in its smallest cell, at chemical potentials midway between those of the film's equilibria with its two neighbouring solids. In rev-vdW-DF2's tests of this slab with Cl, CO and an adatom, a finer k-mesh than the energies' moved an energy of adsorption by up to 0.006 eV (0.5%), a wider cell (where the site was the same) by 0.01 eV (1.0%), and more held layers by 0.03 eV (2.5%), where the percentages are of those energies' mean size.", "method": "Plane-wave PAW DFT in our DFT code. rev-vdW-DF2 made the structures and vibrations, from starts that learned potentials proposed, and r²SCAN+rVV10, optB88-vdW and RPBE are single points on those structures. optB88-vdW is close kin to rev-vdW-DF2, so their agreement shows little. RPBE has no dispersion, so it binds large fragments too weakly, to the slab and to each other. A star marks what is adsorbed. Energies are electronic, with no zero-point energy unless they say so. PET-MAD ran with D3 dispersion. The slab is Nb27Si60, with its lowest 45 atoms held, in a cell of 1.53 nm² by 27.5 Å, with a dipole correction. Its k-mesh is 2×2 shifted for structures and 3×3 shifted for energies, which are extrapolated from a Gaussian smearing of 0.2 eV. Each energy had a search for lower electronic states. rev-vdW-DF2's also tested for a magnet, and the other methods have spin only where it found one. Each layer is the lowest that was found with every copy whole and touching the slab, and with no atom of the slab over about 1.8 Å from its site. It has to repeat with the cell, so an order that doesn't fit is missed. Copies may not come within bonding distance, of about 1.25 single bonds, except by metal, Si or B atoms, or as bare P. Nothing here tests a layer against breaking up, or against a compound of the film. The cell holds only a few copies, and some counts can't pack evenly in it. So where the binding jumps, and by how much, depends on the cell as well as on the ligand. ", "known_errors": ["Against 9 binding energies of H, O and small molecules on Ru, Rh and Ir, derived from measurements, the mean absolute error was 0.33 eV (29% of the mean size) in rev-vdW-DF2, 0.49 (43%) in r²SCAN+rVV10, 0.33 (29%) in optB88-vdW and 0.29 (25%) in RPBE. In rev-vdW-DF2, all of them were too strong. RPBE's error is mostly that of NH₃ and two alkanes, which it binds too weakly or not at all. In rev-vdW-DF2, 7 differences between them of over 0.2 eV (0.61 on average) were 25% off, and 100% had the right sign. So rev-vdW-DF2 missed our pass mark (0.2 eV and 25%, with differences under 50% off and 85% right in sign). Trends between faces are barely tested. No measured case had a halogen, a precursor or a large ligand, or was on Mo or a compound.", "Against the 7 densest layers seen in vacuum on Ru and Rh, the mean absolute error was 0.10 of a layer (17% of the mean size) in rev-vdW-DF2, 0.14 (23%) in r²SCAN+rVV10, 0.10 (17%) in optB88-vdW and 0.08 (14%) in RPBE. Ours end where one more molecule binds by under 30 kT, partly at assumed temperatures, and Cl's and Br's were 56% and 31% too dense in rev-vdW-DF2, though slow sticking may limit the measured ones. Against 2 measured falls of binding with coverage on Ru, the mean absolute error was 0.18 eV (41% of the mean size) in rev-vdW-DF2, 0.15 (34%) in r²SCAN+rVV10, 0.18 (40%) in optB88-vdW and 0.07 (16%) in RPBE. So rev-vdW-DF2 met our pass mark (20% in the layers, and 0.2 eV and 50% in the falls). No measured case was of a large ligand, or on Mo or a compound.", "For 42 random fragments and faces, a search twice as long from another seed differed by 0.010 eV a copy on average over 216 counts (4% of their mean change with coverage), and 0.24 at worst, where no atom of the slab had moved by over 0.8 Å. Where one had, it was 0.037 eV a copy on average over 69 counts (11% of their mean change with coverage), and 0.23 at worst.", "In 54 random cases with no spin in the narrower cells, VASP's r²SCAN+rVV10 gave the changes in a copy's mean energy with coverage within 0.011 eV of this program's on average (2.4% of their mean size), and 0.05 eV at worst."], "search": "At each count the learned potential PET-MAD began 48 to 128 relaxations, of ordered and random arrangements and of changes to the lowest. Another learned potential also ranked the lowest, with short anneals. DFT relaxed up to 5 of each count, and a lower one may exist.", "reaction": "4 CH4(g) + NH3(g) → (CH3)3CN* + 5 H2(g)", "how_to_read": "A further copy's energy is the mean for those added since the row before. Structures have z from the clean slab's highest atom, and leave out H. Distances between copies leave out H.", "clean_face_in_rev-vdW-DF2": {"sides_Å": [[14.34, 0.0], [-4.66, 10.7]], "repeats_of_its_smallest_cell": 3, "work_function_eV": 4.98, "highest_atoms_Å": "Si 5.95 6.00 -2.35; Si 2.73 2.43 -2.35; Si 9.18 9.56 -2.35; Si 8.94 4.89 -1.90; Si 5.71 1.33 -1.90; Si -2.18 8.46 -1.90; Si 10.46 1.90 -1.39; Si 2.58 9.04 -1.39; Si -0.65 5.47 -1.39; Nb 6.76 8.52 -1.57; Nb 3.54 4.95 -1.57; Nb 0.31 1.38 -1.57; Nb 6.58 3.77 -1.20; Nb 3.36 0.20 -1.20; Nb 9.81 7.34 -1.20; Nb 7.97 0.89 -0.74; Nb 0.08 8.02 -0.74; Nb 11.19 4.45 -0.74; Si 12.27 0.23 -0.66; Si 4.38 7.36 -0.66; Si 1.15 3.80 -0.66; Si 7.43 6.20 -0.40; Si 4.20 2.64 -0.40; Si -3.68 9.77 -0.40; Si 4.93 9.74 -0.03; Si 1.70 6.17 -0.03; Si 12.81 2.60 -0.03; Si 8.92 3.30 0.00; Si 1.03 10.43 0.00; Si -2.19 6.86 0.00"}, "layers": [{"copies": 1, "per_nm²": 0.7, "each_further_copy_eV": {"rev-vdW-DF2": 1.51, "r²SCAN+rVV10": 1.87, "optB88-vdW": 1.41, "RPBE": 3.46, "range": "2.05 eV, 99% of their mean size (0.46 eV without RPBE)", "signs": "agree"}, "in_rev-vdW-DF2": {"copies_by_their_bonds": {"N to 2 Nb and 1 Si": 1}, "bonds_to_the_slab_Å": {"N–Nb": "2.25 to 2.35", "N–Si": "1.75"}, "mean_bader_charge_e": -1.28, "work_function_eV": 4.57, "largest_move_of_a_slab_atom_Å": 0.21, "structure_Å": "C 5.80 3.25 2.42; C 4.74 4.16 1.79; C 3.37 3.78 2.35; C 5.05 5.61 2.15; N 4.77 3.94 0.28"}}, {"copies": 2, "per_nm²": 1.3, "each_further_copy_eV": {"rev-vdW-DF2": 1.55, "r²SCAN+rVV10": 1.92, "optB88-vdW": 1.44, "RPBE": 3.44, "range": "2.00 eV, 96% of their mean size (0.48 eV without RPBE)", "signs": "agree"}, "mean_of_all_copies_eV": {"rev-vdW-DF2": 1.53, "r²SCAN+rVV10": 1.9, "optB88-vdW": 1.42, "RPBE": 3.45}, "in_rev-vdW-DF2": {"copies_by_their_bonds": {"N to 2 Nb and 1 Si": 2}, "bonds_to_the_slab_Å": {"N–Nb": "2.25 to 2.34", "N–Si": "1.75"}, "to_the_nearest_other_copy_Å": "4.12", "mean_bader_charge_e": -1.3, "work_function_eV": 4.19, "largest_move_of_a_slab_atom_Å": 0.23, "structure_Å": "C 9.01 6.80 2.42; C 7.97 7.73 1.79; C 6.59 7.39 2.35; C 8.31 9.17 2.15; N 7.99 7.51 0.28; C -0.20 11.23 2.72; C -0.49 9.83 2.17; C 0.45 8.81 2.82; C -1.94 9.47 2.50; N -0.25 9.79 0.67"}}, {"copies": 3, "per_nm²": 2.0, "each_further_copy_eV": {"rev-vdW-DF2": 1.66, "r²SCAN+rVV10": 1.94, "optB88-vdW": 1.51, "RPBE": 3.79, "range": "2.28 eV, 102% of their mean size (0.43 eV without RPBE)", "signs": "agree"}, "mean_of_all_copies_eV": {"rev-vdW-DF2": 1.57, "r²SCAN+rVV10": 1.91, "optB88-vdW": 1.45, "RPBE": 3.56}, "in_rev-vdW-DF2": {"copies_by_their_bonds": {"N to 2 Nb and 1 Si": 2, "N to 1 Nb and 2 Si": 1}, "bonds_to_the_slab_Å": {"N–Nb": "2.22 to 2.45", "N–Si": "1.74 to 1.85"}, "to_the_nearest_other_copy_Å": "3.50 to 3.74", "mean_bader_charge_e": -1.36, "work_function_eV": 3.87, "largest_move_of_a_slab_atom_Å": 0.53, "structure_Å": "C 8.92 6.68 2.44; C 7.95 7.68 1.79; C 6.54 7.42 2.34; C 8.37 9.09 2.17; N 7.98 7.49 0.29; C 0.14 11.03 2.84; C -0.40 9.73 2.22; C 0.36 8.54 2.82; C -1.89 9.59 2.54; N -0.19 9.74 0.72; C 0.02 4.18 2.51; C 0.57 2.89 1.89; C 2.06 2.78 2.19; C -0.14 1.68 2.49; N 0.33 2.92 0.38"}}, {"copies": 4, "per_nm²": 2.6, "each_further_copy_eV": {"rev-vdW-DF2": 2.02, "r²SCAN+rVV10": 2.36, "optB88-vdW": 1.84, "RPBE": 3.87, "range": "2.03 eV, 80% of their mean size (0.52 eV without RPBE)", "signs": "agree"}, "mean_of_all_copies_eV": {"rev-vdW-DF2": 1.68, "r²SCAN+rVV10": 2.02, "optB88-vdW": 1.55, "RPBE": 3.64}, "in_rev-vdW-DF2": {"copies_by_their_bonds": {"N to 1 Nb and 2 Si": 2, "N to 2 Nb and 1 Si": 1, "N to 1 Nb and 1 Si": 1}, "bonds_to_the_slab_Å": {"N–Nb": "2.09 to 2.45", "N–Si": "1.72 to 1.86"}, "to_the_nearest_other_copy_Å": "3.22 to 3.83", "mean_bader_charge_e": -1.37, "work_function_eV": 3.61, "largest_move_of_a_slab_atom_Å": 0.51, "structure_Å": "C 8.85 2.04 2.86; C 7.53 2.51 2.22; C 6.40 1.57 2.63; C 7.18 3.91 2.71; N 7.71 2.54 0.71; C -0.15 1.48 2.44; C 0.63 2.68 1.87; C 0.16 3.96 2.57; C 2.11 2.46 2.13; N 0.34 2.83 0.37; C -2.16 7.05 3.25; C -1.23 8.02 2.50; C -1.76 9.45 2.66; C 0.19 7.95 3.09; N -1.19 7.67 1.06; C 4.08 8.61 2.55; C 5.40 8.14 1.92; C 6.57 8.96 2.47; C 5.61 6.68 2.25; N 5.31 8.36 0.41"}}, {"copies": 5, "per_nm²": 3.3, "each_further_copy_eV": {"rev-vdW-DF2": 2.74, "r²SCAN+rVV10": 3.05, "optB88-vdW": 2.58, "RPBE": 5.24, "range": "2.66 eV, 78% of their mean size (0.47 eV without RPBE)", "signs": "agree"}, "mean_of_all_copies_eV": {"rev-vdW-DF2": 1.9, "r²SCAN+rVV10": 2.23, "optB88-vdW": 1.76, "RPBE": 3.96}, "in_rev-vdW-DF2": {"copies_by_their_bonds": {"N to 2 Nb and 1 Si": 3, "N to 1 Nb and 1 Si": 2}, "bonds_to_the_slab_Å": {"N–Nb": "2.14 to 2.41", "N–Si": "1.69 to 1.75"}, "to_the_nearest_other_copy_Å": "3.21 to 3.46", "mean_bader_charge_e": -1.28, "work_function_eV": 3.59, "largest_move_of_a_slab_atom_Å": 0.25, "structure_Å": "C 2.41 7.19 3.19; C 1.04 7.16 2.52; C 0.26 8.40 2.93; C 0.29 5.89 2.94; N 1.19 7.15 1.05; C 3.75 3.87 2.51; C 5.05 4.23 1.80; C 5.40 5.69 2.08; C 6.13 3.32 2.39; N 4.90 3.96 0.32; C 2.44 0.06 2.49; C 1.21 0.64 1.79; C -0.07 -0.03 2.32; C 1.09 2.13 2.11; N 1.38 0.40 0.29; C 11.08 7.24 2.94; C 10.49 6.05 2.19; C 11.03 4.76 2.79; C 8.97 6.08 2.38; N 10.84 6.11 0.72; C 5.58 9.65 2.92; C 4.69 10.81 2.46; C 3.39 10.84 3.28; C 5.43 12.13 2.69; N 4.36 10.66 1.03"}}, {"copies": 6, "per_nm²": 3.9, "each_further_copy_eV": {"rev-vdW-DF2": 3.5, "r²SCAN+rVV10": 3.61, "optB88-vdW": 3.32, "RPBE": 6.46, "range": "3.14 eV, 74% of their mean size (0.29 eV without RPBE)", "signs": "agree"}, "mean_of_all_copies_eV": {"rev-vdW-DF2": 2.16, "r²SCAN+rVV10": 2.46, "optB88-vdW": 2.02, "RPBE": 4.37}, "in_rev-vdW-DF2": {"copies_by_their_bonds": {"N to 1 Nb and 2 Si": 3, "N to 1 Nb and 1 Si": 3}, "bonds_to_the_slab_Å": {"N–Nb": "2.13 to 2.55", "N–Si": "1.71 to 1.83"}, "to_the_nearest_other_copy_Å": "3.01 to 3.21", "mean_bader_charge_e": -1.38, "work_function_eV": 3.37, "largest_move_of_a_slab_atom_Å": 0.33, "structure_Å": "C 6.04 9.45 2.79; C 7.05 10.20 1.95; C 6.84 11.66 2.38; C 8.40 9.55 2.23; N 6.78 10.13 0.44; C 2.41 2.59 1.85; C 0.90 2.72 1.81; C 0.36 3.91 2.61; C 0.41 1.44 2.45; N 0.46 2.87 0.35; C 6.17 2.78 2.30; C 6.41 1.28 2.42; C 5.18 0.77 3.18; C 7.64 0.90 3.25; N 6.58 0.68 1.08; C -1.88 7.27 3.54; C -1.18 8.16 2.51; C -1.92 9.50 2.55; C 0.27 8.21 2.97; N -1.18 7.65 1.13; C 9.37 6.03 2.55; C 9.93 4.60 2.49; C 11.37 4.49 2.98; C 9.12 3.77 3.48; N 9.92 4.12 1.10; C 3.40 5.39 2.71; C 4.06 6.48 1.88; C 3.54 7.80 2.46; C 5.55 6.24 2.02; N 3.66 6.46 0.39"}}, {"copies": 7, "per_nm²": 4.6, "mean_of_all_copies_eV": {"rev-vdW-DF2": 2.8, "r²SCAN+rVV10": 3.16, "optB88-vdW": 2.62, "RPBE": 5.02}, "in_rev-vdW-DF2": {"copies_by_their_bonds": {"N to 1 Nb and 1 Si": 3, "N to 1 Nb and 2 Si": 2, "N to 2 Si": 1, "N to 1 Si": 1}, "bonds_to_the_slab_Å": {"N–Nb": "2.12 to 2.38", "N–Si": "1.59 to 1.90"}, "to_the_nearest_other_copy_Å": "2.87 to 3.15", "mean_bader_charge_e": -1.32, "work_function_eV": 3.6, "largest_move_of_a_slab_atom_Å": 1.45, "structure_Å": "C -3.54 9.68 3.36; C -2.88 8.48 2.61; C -3.50 7.23 3.21; C -1.36 8.40 2.91; N -3.06 8.46 1.09; C 3.98 11.50 2.75; C 2.63 10.81 2.55; C 1.74 11.23 3.74; C 2.77 9.30 2.69; N 2.14 11.10 1.17; C 6.90 3.65 2.76; C 6.87 4.98 2.04; C 5.47 5.52 1.83; C 7.66 5.94 2.92; N 7.49 4.85 0.68; C 13.14 5.03 2.71; C 12.24 3.82 2.53; C 10.77 4.05 2.91; C 12.77 2.81 3.57; N 12.30 3.49 1.08; C 1.49 2.08 2.13; C 2.99 1.91 1.92; C 3.66 3.11 2.55; C 3.47 0.65 2.59; N 3.37 1.74 0.51; C 1.14 7.25 5.03; C 1.91 6.17 4.25; C 3.41 6.29 4.61; C 1.43 4.81 4.81; N 1.69 6.29 2.83; C 6.08 8.91 2.47; C 7.12 9.70 1.68; C 7.35 11.03 2.36; C 8.43 8.98 1.67; N 6.71 9.95 0.25"}}, {"copies": 8, "per_nm²": 5.2, "mean_of_all_copies_eV": {"rev-vdW-DF2": 3.64, "r²SCAN+rVV10": 4.01, "optB88-vdW": 3.46, "RPBE": 5.98}, "in_rev-vdW-DF2": {"copies_by_their_bonds": {"N to 2 Nb and 1 Si": 2, "N to 1 Nb and 2 Si": 2, "N to 1 Nb and 1 Si": 2, "N to 1 Si": 2}, "bonds_to_the_slab_Å": {"N–Nb": "2.10 to 2.55", "N–Si": "1.61 to 1.88"}, "to_the_nearest_other_copy_Å": "2.74 to 3.11", "mean_bader_charge_e": -1.3, "work_function_eV": 3.58, "largest_move_of_a_slab_atom_Å": 1.39, "structure_Å": "C 6.91 1.38 2.72; C 7.76 2.52 2.17; C 7.24 3.85 2.66; C 9.21 2.43 2.62; N 7.73 2.50 0.67; C 3.98 6.67 2.92; C 2.93 6.83 1.84; C 1.89 5.78 2.13; C 2.27 8.19 1.96; N 3.33 6.63 0.37; C 0.56 -0.05 3.04; C -0.23 0.65 1.93; C 0.55 1.93 1.82; C -1.68 0.71 2.44; N -0.26 0.02 0.51; C -2.66 8.17 2.97; C -1.23 8.26 2.49; C -0.79 9.71 2.52; C -0.44 7.58 3.65; N -1.10 7.69 1.11; C -2.99 4.95 2.97; C -1.93 3.98 2.51; C -1.78 3.10 3.80; C -0.65 4.74 2.34; N -2.33 3.48 1.14; C 6.58 6.73 1.99; C 7.94 7.23 1.63; C 8.13 8.51 2.36; C 9.08 6.35 2.04; N 8.03 7.40 0.15; C 5.26 11.16 4.92; C 4.94 9.80 4.26; C 5.99 8.83 4.84; C 3.56 9.41 4.84; N 4.93 9.87 2.80; C 3.65 1.68 4.00; C 3.77 3.18 3.74; C 2.48 3.80 4.33; C 4.90 3.70 4.67; N 3.99 3.40 2.31"}}], "denser_layers": "The search stopped once further copies bound over 3.5 eV more weakly than a lone one on PET-MAD. ", "lower_structures": ["In rev-vdW-DF2, with 8 in the cell, a start in which one of the slab's atoms left its site ended 2.75 eV a cell lower, so that layer is at best metastable."], "whether_the_methods_agree_on_further_copies": {"margin_eV": 0.05, "on_each_member's_sign": {"agree": 6, "disagree": 0}, "on_each_pair's_order": {"agree": 13, "disagree": 0, "too_close_to_tell": 2}}, "doubts": ["Some of these results are doubtful; see the notes after them."], "notes_on_the_results": {"doubts": ["With 7, 8 in the cell, atoms of the slab move by up to 1.4 Å, which the listed structures don't show. So those energies include a lifting of atoms or a rebuilding of the face, which wasn't searched for itself. They can lie several eV a cell above the lowest, so no further copy's energy is listed between such a row and the next."]}, "run_times": ["a search for a fragment's layers with the learned potential PET-MAD (199 atoms): 5,034 s on 16 vCPUs (AMD EPYC).", "anneals by molecular dynamics, and relaxations with a learned potential, and not DFT, 8 runs (101 to 199 atoms): 75 to 155 s each on one shared H100.", "relaxations with a learned potential, and not DFT, 8 runs (101 to 199 atoms): 2 to 5 s each on one shared H100.", "rev-vdW-DF2 relaxation of a slab in our DFT code, 35 runs (87 to 199 atoms): 33 to 645 s each on 16 vCPUs (AMD EPYC, Intel Xeon).", "rev-vdW-DF2 single point on a slab in our DFT code, with a search for lower electronic states, 10 runs (87 to 199 atoms): 26 to 839 s each on 16 vCPUs (AMD EPYC, Intel Xeon).", "r²SCAN+rVV10 single point on a slab in our DFT code, with a search for lower electronic states, 9 runs (87 to 199 atoms): 159 to 659 s each on 16 vCPUs (AMD EPYC, Intel Xeon).", "optB88-vdW single point on a slab in our DFT code, with a search for lower electronic states, 9 runs (87 to 199 atoms): 55 to 185 s each on 16 vCPUs (AMD EPYC, Intel Xeon).", "RPBE single point on a slab in our DFT code, with a search for lower electronic states, 9 runs (87 to 199 atoms): 37 to 81 s each on 16 vCPUs (AMD EPYC, Intel Xeon)."]}